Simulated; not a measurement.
{"formula": "CaHfAu2", "space_group": "P4/mmm", "property": "relaxed structure and formation energy", "method": {"name": "r²SCAN", "program": "our DFT code", "known_error": "On alloys and other crystals with few anions or none in our tests, it missed measured formation enthalpies by 0.05 eV per atom and volumes by 1.5% on average. Its competing phases and elements may have used any of our builds. Put on one zero, their energies agreed within 0.13 meV per atom in nine of ten, but about one magnetic run in fifty ended in another state."}, "notes": ["A learned potential took the relaxation's first steps, and DFT finished it. No distortion of lower symmetry was looked for, except any that an order of spins or orbitals brings, so the crystal may be unstable against one.", "The values with spin–orbit coupling rest on a further run, with no atom moved. All the others leave it out. In our tests on six compounds, our DFT code and VASP differed by 0.01 eV per atom on average in the coupling's effect on the formation energy.", "The hull is built from a list of measured and predicted phases of these elements, in the same method. Most of those were relaxed by a learned potential and then loosely by DFT, which in a few left the potential's cell as it was.", "In our tests the cohesive energies of 22 transition metals missed by 0.4 eV per atom on average, and a compound carries its elements' errors in proportion.", "The states at the Fermi level are averaged over about 0.1 eV.", "The formation energy is relative to fcc Ca, hcp Hf and fcc Au.", "Our list of phases has no other structure of this formula, so none was compared."], "structure": {"cell": {"a": 3.462, "c": 7.212}, "sites": [["Ca", "1a", 0, 0, 0], ["Hf", "1b", 0, 0, 0.5], ["Au", "2h", 0.5, 0.5, 0.2924]], "relaxed_in": "r²SCAN", "before_relaxation": {"source": "a calculated one from the Alexandria database", "space_group": "P4/mmm", "cell": {"a": 3.459, "c": 7.321}, "sites": [["Ca", "1a", 0, 0, 0], ["Hf", "1b", 0, 0, 0.5], ["Au", "2h", 0.5, 0.5, 0.2888]]}}, "values": {"formation_energy_eV_per_atom": -0.63, "energy_above_hull_meV_per_atom": 89, "cohesive_energy_eV_per_atom": 4.45, "band_gap_eV": 0.0, "states_at_fermi_level_per_eV_per_atom": 0.58, "unenhanced_sommerfeld_coefficient_mJ_per_K2_per_mol_of_atoms": 1.37, "density_g_per_cm3": 11.77, "volume_Å3_per_atom": 21.61, "magnetic_order": "none", "formation_energy_with_spin_orbit_eV_per_atom": -0.661, "band_gap_with_spin_orbit_eV": 0.0, "states_at_fermi_level_with_spin_orbit_per_eV_per_atom": 0.6, "dimensions_of_bonding": 3, "is_polar": false, "nearest_neighbours_Å": {"Hf–Au": 2.87, "Ca–Au": 3.23}, "neighbours": {"Ca": "8 Au at 3.23 Å, 4 Ca at 3.46 Å and 2 Hf at 3.61 Å", "Hf": "8 Au at 2.87 Å, 4 Hf at 3.46 Å and 2 Ca at 3.61 Å", "Au": "4 Hf at 2.87 Å, 5 Au (1 at 2.99 and 4 at 3.46 Å) and 4 Ca at 3.23 Å"}, "lowest_mixture_of_other_formulas": [{"formula": "HfAu", "space_group": "P4/nmm", "share_of_atoms": 0.5, "formation_energy_eV_per_atom": -0.584, "structure_is_from": "the Materials Project"}, {"formula": "CaAu", "space_group": "P2_1/m", "share_of_atoms": 0.5, "formation_energy_eV_per_atom": -0.853, "structure_is_by_analogy": true}], "energy_above_that_mixture_meV_per_atom": 89}, "notes_on_the_results": {"notes": ["No lower state came from starting with parallel or opposed spins."]}, "run_times": {"relaxation_and_ground_state": ["The learned potential PET-MAD, first guess at the structure, which DFT may not use (4 atoms): 14 s on 4 vCPUs (Intel Xeon).", "Our DFT code, r²SCAN single point, 11 runs: from 5 s (4 atoms, 400 k-points, light settings) to 20 s (8 atoms, 192 k-points, spin-polarised, light settings) on 4 vCPUs (AMD EPYC), summing to 2.1 min.", "Our DFT code, r²SCAN relaxation (4 atoms, 432 k-points, 4 steps): 13 s on 4 vCPUs (AMD EPYC).", "Our DFT code, r²SCAN relaxation (4 atoms, 2,352 k-points, 5 steps): 12 s on 16 vCPUs (AMD EPYC).", "Our DFT code, r²SCAN single point with band energies (4 atoms, 512 k-points, bands at 228 k-points): 13 s on 4 vCPUs (AMD EPYC).", "Our DFT code, r²SCAN single point with density of states (4 atoms, 1,600 k-points): 26 s on 4 vCPUs (Intel Xeon).", "Our DFT code, r²SCAN+SOC single point with density of states (4 atoms, 1,600 k-points): 14 s on 16 vCPUs (AMD EPYC).", "Together these used 20 vCPU-minutes."]}}